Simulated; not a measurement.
{"formula": "ZrPd3Zn2", "space_group": "P4/mmm", "property": "magnetic moments under pressure", "method": {"name": "r²SCAN, from cells of slightly less and more volume with the shape and atoms relaxed, at 0 K", "program": "dft", "known_error": "In our tests of r²SCAN on three strongly magnetic metals, the net moment's fall with pressure was within 12% of the measured one in two of them, but three times too small in YFe₂, and in 29 crystals whose d ln m/d ln V was 1 or more, another meta-GGA found no magnetic order in half, and typically differed by a factor of two in the rest."}, "caution": "The crystal's structure or ground state is in some doubt; see the notes after the results.", "structure": {"cell": {"a": 2.998, "c": 10.225}, "sites": [["Zr", "1a", 0, 0, 0], ["Pd", "1d", 0.5, 0.5, 0.5], ["Pd", "2h", 0.5, 0.5, 0.195], ["Zn", "2g", 0, 0, 0.3464]], "relaxed_in": "r²SCAN", "starting_structure": "a calculated one from the Alexandria database"}, "values": {"log_moment_slope_with_log_volume": 1.28, "hydrostatic_bulk_modulus_GPa": 152}, "ground_state": {"method": "r²SCAN", "program": "dft", "energy_above_hull_meV_per_atom": 58, "magnetic_order": "antiferromagnetic", "kind_of_order_is_decided_in_this_method": false}, "notes_on_the_results": {"notes": ["With 2% less and more volume (steps of 0.02 in ln V), and the shape and atoms relaxed, in the same magnetic order, the pressure changes by +3.21 and −2.89 GPa, which is a bulk modulus of 152 GPa. Each 1% of volume changes a by 0.40% and c by 0.21%.", "The integral of the spin density's size, which is 0.07 μB per atom, changes by −1.94% when squeezed and by +3.18% when stretched, so d ln m/d ln V is 1.28.", "The remaining notes are on the crystal's structure and ground state.", "The magnetic order is undecided, since the lowest states are too close to rank with confidence. DFT often gives a metal weak moments that the real one lacks, so this one's may not be real."]}, "run_times": {"this_property": ["r²SCAN relaxation in a fixed cell, 7 runs (12 atoms, 576 k-points, spin-polarised): from 36 s to 70 s (both of those: 3 steps) on 16 vCPUs (Intel Xeon), summing to 5.7 min."]}}